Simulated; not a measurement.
{"formula": "AgMn4Se8", "space_group": "F-43m", "property": "Bader charges", "method": {"name": "r²SCAN, with Bader's analysis of the density", "program": "our DFT code", "known_error": "In our tests on over 100 crystals, our DFT code's and VASP's mean charges of an element differed by 0.01 e in the median, and by about 0.3 e at most, in perchlorates, where our DFT code's match a calculation with all the electrons."}, "notes": ["A Bader charge is not an oxidation state: in a salt it's usually smaller, and in an alloy it also counts how the atoms share the space.", "Our own script averages the atoms' charges, and gives any maximum of the density on a bond between two like atoms of a non-metal or metalloid to those atoms.", "Electrons between the atoms, as in an electride, count as an atom's unless the density has a maximum there.", "The remaining notes are on the crystal's structure and ground state.", "Without a U, r²SCAN can turn an insulating sulfide or selenide with moments into a metal, as r²SCAN did GaV₄S₈ in our tests, though most such metals had no gap in HSE06 either.", "r²SCAN can give a metal moments that are too large, or that the real one lacks, and can choose the wrong order."], "values": {"mean_charges_e": {"Ag": 0.34, "Mn": 1.18, "Se": -0.63}, "mean_basin_volumes_Å3": {"Ag": 22.2, "Mn": 10.8, "Se": 28.3}}, "structure": {"cell": {"a": 10.523}, "sites": [["Ag", "4a", 0, 0, 0], ["Mn", "16e", 0.3791, 0.3791, 0.3791], ["Se", "16e", 0.1388, 0.1388, 0.1388], ["Se", "16e", 0.6177, 0.6177, 0.6177]], "relaxed_in": "r²SCAN", "starting_structure": "a calculated one from the Alexandria database"}, "ground_state": {"method": "r²SCAN", "program": "our DFT code", "energy_above_hull_meV_per_atom": 14, "magnetic_order": "ferromagnetic"}, "run_times": {"this_property": ["Our DFT code, r²SCAN single point with Bader charges (13 atoms, 7×7×7 k-mesh, spin-polarised): 3.6 min on 4 vCPUs (Intel Xeon)."]}}